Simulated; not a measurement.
{"formula": "Ba5Al2Si7", "space_group": "C2/m", "property": "electric field gradients and quadrupole couplings", "method": {"name": "r²SCAN", "program": "dft", "known_error": "In our tests on 74 crystals, 83 quadrupole couplings of various elements lay typically 10% from the measured ones, and within 25% four times in five, though small ones can be far off."}, "notes": ["The gradients are for atoms at rest. Vzz is the tensor's principal value of largest size. A coupling is the size of eQVzz/h, for the isotope's tabulated quadrupole moment Q (Stone, IAEA, INDC(NDS)-0833, 2021). A site's number counts its element's sites in the structure's order."], "caution": "Some of these results are doubtful; see the notes after them.", "structure": {"cell": {"a": 8.512, "b": 10.365, "c": 18.336, "beta": 103.15}, "sites": [["Ba", "4g", 0, 0.2104, 0], ["Ba", "4h", 0, 0.2495, 0.5], ["Ba", "4i", 0.2577, 0, 0.8563], ["Ba", "8j", 0.1531, 0.2247, 0.2875], ["Al", "4i", 0.2766, 0, 0.57], ["Al", "4i", 0.4228, 0, 0.2359], ["Si", "4i", 0.0729, 0, 0.6465], ["Si", "4i", 0.1494, 0, 0.1427], ["Si", "4i", 0.2059, 0, 0.4317], ["Si", "4i", 0.3203, 0, 0.052], ["Si", "4i", 0.434, 0, 0.37], ["Si", "8j", 0.1515, 0.3235, 0.8585]], "relaxed_in": "r²SCAN", "starting_structure": "a guess, made by putting other elements into another crystal's structure, and relaxing or resizing it with learned potentials"}, "values": {"sites": {"Ba1": {"Vzz_1e21_V_per_m2": -2.32, "asymmetry": 0.8, "isotope": "137Ba", "quadrupole_coupling_size_MHz": 13.2, "highest_NQR_line_MHz": 7.29}, "Ba2": {"Vzz_1e21_V_per_m2": -3.37, "asymmetry": 0.34, "isotope": "137Ba", "quadrupole_coupling_size_MHz": 19.2, "highest_NQR_line_MHz": 9.8}, "Ba3": {"Vzz_1e21_V_per_m2": -4.14, "asymmetry": 0.98, "isotope": "137Ba", "quadrupole_coupling_size_MHz": 23.6, "highest_NQR_line_MHz": 13.6}, "Ba4": {"Vzz_1e21_V_per_m2": -4.19, "asymmetry": 0.3, "isotope": "137Ba", "quadrupole_coupling_size_MHz": 23.9, "highest_NQR_line_MHz": 12.1}, "Al1": {"Vzz_1e21_V_per_m2": 2.21, "asymmetry": 0.6, "Vzz_axis": "along b", "isotope": "27Al", "quadrupole_coupling_size_MHz": 7.83, "highest_NQR_line_MHz": 2.21}, "Al2": {"Vzz_1e21_V_per_m2": -0.84, "asymmetry": 0.98, "isotope": "27Al", "quadrupole_coupling_size_MHz": 2.96, "highest_NQR_line_MHz": 0.787}, "Si1": {"Vzz_1e21_V_per_m2": 3.4, "asymmetry": 0.09}, "Si2": {"Vzz_1e21_V_per_m2": 2.67, "asymmetry": 0.65}, "Si3": {"Vzz_1e21_V_per_m2": 2.6, "asymmetry": 0.44}, "Si4": {"Vzz_1e21_V_per_m2": -2.38, "asymmetry": 0.04}, "Si5": {"Vzz_1e21_V_per_m2": 2.67, "asymmetry": 0.14}, "Si6": {"Vzz_1e21_V_per_m2": -2.95, "asymmetry": 0.61}}}, "ground_state": {"method": "r²SCAN", "program": "dft", "energy_above_hull_meV_per_atom": 0, "magnetic_order": "none"}, "notes_on_the_results": {"notes": ["By Löwdin's projections, Al1's p orbital along the axis of Vzz holds 0.73 electrons, and the two across it 0.70 each on average; Al2's p orbital along the axis of Vzz holds 0.68 electrons, and the two across it 0.69 each on average. These counts move charge from anions to cations, so they compare only between sites with like neighbours, and to about 0.03 electron. In our tests an imbalance of under 0.2 electron followed the gradient poorly.", "At Ba1, Ba2, Ba3, Ba4, Si1, Si2, Si3, Si4, Si5 and Si6, a coarser mesh of k-points may change the gradient by up to a quarter, or by 0.04 × 10²¹ V/m² where it is small.", "Where the asymmetry is near 1, Vzz's sign and axis say little."]}, "run_times": {"this_property": ["r²SCAN single point with electric field gradients, 2 runs (28 atoms): 16 s (75 k-points) and 27 s (147 k-points) on 16 vCPUs (AMD EPYC).", "r²SCAN single point (28 atoms, 120 k-points): 32 s on 16 vCPUs (AMD EPYC).", "Together these used 20 vCPU-minutes."]}}